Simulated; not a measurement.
{"formula": "K2LiBO3", "space_group": "C2", "property": "Seebeck coefficient against doping and temperature", "of": {"carriers": "electrons"}, "method": {"name": "Boltzmann equation at a constant relaxation time, on HSE06's bands with spin–orbit coupling, as our own script fitted them to its levels and r²SCAN's", "program": "The DFT code and BoltzTraP2 26.3.1", "known_error": "In our only tests with gaps over 1 eV in r²SCAN, on three oxides and TiCoSb, whose gaps reach 2.2 eV, it fell short of all 14 measured coefficients, typically by a third."}, "notes": ["BoltzTraP2 interpolated the bands from 142 k-points that symmetry leaves distinct, and misses further points near the edges by about 1 meV.", "Each mass is that of one parabolic band with as many electrons and the same conductivity or Seebeck coefficient.", "The values without an axis are for grains of all orientations side by side. In so low a symmetry the axes are the conductivity's principal ones, which are found anew at each doping and temperature.", "While one sign of carrier conducts, the coefficient depends on how the relaxation time changes with energy, and not on its length. The second set of values has scattering in proportion to the density of states, which in doped crystals missed measurements by more, nearly always falling short, and sometimes had the wrong sign.", "The highest power factor is sought among the dopings of 10¹⁷ to 10²¹ per cm³ that give the coefficient the carriers' own sign, and leave the Fermi level within 0.5 eV of the gap.", "Doping only moves the Fermi level in the static crystal's bands, which is crude at 10²¹ per cm³. Phonon drag and polarons are left out, and whether the crystal can be so doped or so heated isn't calculated.", "The remaining notes are on the crystal's structure and ground state.", "The gap in r²SCAN is typically 20 to 30% too narrow, by our tests."], "caution": "Some of these results are doubtful; see the notes after them.", "values": {"net_doping_per_cm3": [1e+18, 1e+19, 1e+20, 1e+21], "seebeck_coefficient_microvolt_per_K": {"300 K": [-413, -221, -73, null], "600 K": [-503, -307, -131, null], "900 K": [-556, -359, -174, null]}, "seebeck_coefficient_with_scattering_by_density_of_states_microvolt_per_K": {"300 K": [-363, -178, -48, null], "600 K": [-454, -260, -94, null], "900 K": [-507, -310, -131, null]}, "seebeck_coefficient_by_axis_microvolt_per_K": {"best conducting": {"300 K": [-413, -221, -73, null], "600 K": [-504, -308, -132, null], "900 K": [-557, -360, -175, null]}, "second": {"300 K": [-412, -221, -73, null], "600 K": [-502, -306, -130, null], "900 K": [-556, -358, -173, null]}, "third": {"300 K": [-413, -221, -73, null], "600 K": [-503, -307, -130, null], "900 K": [-556, -359, -173, null]}}, "conductivity_over_relaxation_time_1e18_per_ohm_m_s": {"300 K": [0.052, 0.52, 5.1, null], "600 K": [0.051, 0.51, 5.0, null], "900 K": [0.05, 0.5, 4.9, null]}, "conductivity_over_relaxation_time_by_axis_1e18_per_ohm_m_s": {"best conducting": {"300 K": [0.062, 0.62, 6.0, null], "600 K": [0.06, 0.6, 5.9, null], "900 K": [0.059, 0.59, 5.8, null]}, "second": {"300 K": [0.05, 0.49, 4.8, null], "600 K": [0.048, 0.48, 4.7, null], "900 K": [0.047, 0.47, 4.6, null]}, "third": {"300 K": [0.046, 0.46, 4.4, null], "600 K": [0.045, 0.45, 4.3, null], "900 K": [0.044, 0.43, 4.2, null]}}, "fermi_level_above_the_conduction_band_bottom_eV": {"300 K": [-0.06, 0.01, 0.14, null], "600 K": [-0.17, -0.05, 0.12, null], "900 K": [-0.31, -0.12, 0.1, null]}, "conductivity_mass_in_electron_masses": {"300 K": [0.54, 0.54, 0.56, null], "600 K": [0.55, 0.55, 0.57, null], "900 K": [0.56, 0.57, 0.58, null]}, "seebeck_mass_in_electron_masses": {"300 K": [0.53, 0.53, 0.54, null], "600 K": [0.54, 0.54, 0.54, null], "900 K": [0.54, 0.54, 0.55, null]}, "highest_power_factor_over_relaxation_time_1e10_W_per_m_K2_s": {"300 K": 3.1, "600 K": 8.5, "900 K": 15}, "doping_at_that_power_factor_per_cm3": {"300 K": 4e+19, "600 K": 1e+20, "900 K": 2e+20}, "seebeck_coefficient_at_that_power_factor_microvolt_per_K": {"300 K": -129, "600 K": -131, "900 K": -134}, "gap_of_these_bands_eV": 5.52}, "structure": {"cell": {"a": 8.718, "b": 6.062, "c": 7.329, "beta": 102.9}, "sites": [["K", "2a", 0, 0, 0], ["K", "2b", 0, 0.1625, 0.5], ["K", "4c", 0.1741, 0.6646, 0.6764], ["Li", "4c", 0.1354, 0.4066, 0.9687], ["B", "4c", 0.1477, 0.6389, 0.2166], ["O", "4c", 0.0674, 0.4374, 0.2116], ["O", "4c", 0.13, 0.8072, 0.3351], ["O", "4c", 0.2409, 0.6661, 0.0856]], "relaxed_in": "r²SCAN", "starting_structure": "a measured one from the Crystallography Open Database"}, "ground_state": {"method": "r²SCAN", "program": "dft", "energy_above_hull_meV_per_atom": 0, "magnetic_order": "none"}, "notes_on_the_results": {"notes": ["The bands are r²SCAN's, corrected by a fit to HSE06's own levels at 46 k-points. Near the edges the fit misses a point that is left out of it by about 1 meV, on average.", "The bands have a gap of 5.52 eV, against a gap of 4.48 eV in r²SCAN with spin–orbit coupling.", "Within 0.3 eV of their bottom, the conduction bands have minima at Γ (one valley).", "A null Seebeck coefficient at one doping is where the Fermi level would lie over 0.5 eV beyond the gap, which wasn't calculated."]}, "run_times": {"this_property": ["r²SCAN+SOC single point with band energies, 5 runs (14 atoms, 48 k-points): from 10 s (bands at 4 k-points) to 24 s (bands at 74 k-points) on 16 vCPUs (AMD EPYC), summing to 83 s.", "Gaussian-process model of a hybrid's correction to the bands, 3 runs: 2 s each on 4 vCPUs (AMD EPYC), summing to 6 s.", "HSE06+SOC single point with band energies, 2 runs (14 atoms, 30 k-points, light settings): 96 s (bands at 15 k-points) and 1.8 min (bands at 19 k-points) on 16 vCPUs (AMD EPYC).", "BoltzTraP2, band interpolation and Boltzmann transport (14 atoms, 16 bands, 142 irreducible k-points): 8 s on 4 vCPUs (AMD EPYC).", "BoltzTraP2, band interpolation and search for valleys (14 atoms, 16 bands, 142 irreducible k-points): 3 s on 4 vCPUs (AMD EPYC).", "Together these used 78 vCPU-minutes."]}}